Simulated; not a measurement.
{"formula": "Mn3Ni7Ge2", "space_group": "I4/mmm", "property": "relaxed structure and formation energy", "method": {"name": "r²SCAN", "program": "dft", "known_error": "On magnetic metals in our tests, it missed measured formation enthalpies by 0.08 eV per atom and volumes by 2% on average. Its competing phases and elements may have used any of our builds. Put on one zero, their energies agreed within 0.13 meV per atom in nine of ten, but about one magnetic run in fifty ended in another state."}, "notes": ["A learned potential took the relaxation's first steps, and DFT finished it. No distortion of lower symmetry was looked for, except any that an order of spins or orbitals brings, so the crystal may be unstable against one.", "The hull is built from a list of measured and predicted phases of these elements, in the same method. Most of those were relaxed by a learned potential and then loosely by DFT, which in a few left the potential's cell as it was.", "In our tests the cohesive energies of 22 transition metals missed by 0.4 eV per atom on average, and a compound carries its elements' errors in proportion.", "The states at the Fermi level are averaged over about 0.1 eV.", "A label such as Mn1 counts that element's sites, in the structure's order.", "The formation energy is relative to antiferromagnetic δ-Mn (lower in r²SCAN than its usual form), ferromagnetic fcc Ni and diamond Ge.", "Our list of phases has no other structure of this formula, so none was compared.", "r²SCAN can give a metal moments that are too large, or that the real one lacks, and can choose the wrong order."], "structure": {"cell": {"a": 3.73, "c": 20.341}, "sites": [["Mn", "2a", 0, 0, 0], ["Mn", "4e", 0, 0, 0.1649], ["Ni", "2b", 0, 0, 0.5], ["Ni", "4d", 0, 0.5, 0.25], ["Ni", "8g", 0, 0.5, 0.0835], ["Ge", "4e", 0, 0, 0.3337]], "relaxed_in": "r²SCAN", "before_relaxation": {"source": "a calculated one from the Alexandria database", "space_group": "I4/mmm", "cell": {"a": 3.739, "c": 20.602}, "sites": [["Mn", "2a", 0, 0, 0], ["Mn", "4e", 0, 0, 0.1649], ["Ni", "2b", 0, 0, 0.5], ["Ni", "4d", 0, 0.5, 0.25], ["Ni", "8g", 0, 0.5, 0.0835], ["Ge", "4e", 0, 0, 0.3339]]}}, "values": {"formation_energy_eV_per_atom": -0.261, "energy_above_hull_meV_per_atom": 25, "cohesive_energy_eV_per_atom": 4.43, "band_gap_eV": 0.0, "states_at_fermi_level_per_eV_per_atom": 0.42, "unenhanced_sommerfeld_coefficient_mJ_per_K2_per_mol_of_atoms": 1.0, "density_g_per_cm3": 8.46, "volume_Å3_per_atom": 11.79, "magnetic_order": "ferromagnetic", "kind_of_order_is_decided_in_this_method": true, "net_moment_μB_per_formula_unit": 15.39, "dimensions_of_bonding": 3, "is_polar": false, "nearest_neighbours_Å": {"Mn–Ni": 2.49, "Ni–Ge": 2.51, "Ni–Ni": 2.52}, "neighbours": {"Mn1": "12 Ni (8 at 2.52 and 4 at 2.64 Å) [cuboctahedron]", "Mn2": "8 Ni (4 at 2.49 and 4 at 2.55 Å) and 4 Ge at 2.64 Å [cuboctahedron]", "Ni1": "8 Ni at 2.52 Å and 4 Mn at 2.64 Å [cuboctahedron]", "Ni2": "4 Ge at 2.53 Å, 4 Mn at 2.55 Å and 4 Ni at 2.64 Å [cuboctahedron]", "Ni3": "4 Mn (2 at 2.49 and 2 at 2.52 Å), 2 Ge at 2.51 Å and 6 Ni (2 at 2.52 and 4 at 2.64 Å) [cuboctahedron]", "Ge": "8 Ni (4 at 2.51 and 4 at 2.53 Å) and 4 Mn at 2.64 Å [cuboctahedron]"}, "shortest_distances_of_other_pairs_Å": {"Mn–Mn": 3.35, "Ge–Ge": 3.73}, "lowest_mixture_of_other_formulas": [{"formula": "Mn2Ni5Ge", "space_group": "Pbam", "share_of_atoms": 0.542, "formation_energy_eV_per_atom": -0.269, "structure_is_from": "Alexandria"}, {"formula": "Mn6Ni16Ge7", "space_group": "Fm-3m", "share_of_atoms": 0.302, "formation_energy_eV_per_atom": -0.304, "structure_is_from": "the Materials Project"}, {"formula": "Mn2Ni3Ge", "space_group": "P6_3/mmc", "share_of_atoms": 0.156, "formation_energy_eV_per_atom": -0.312, "structure_is_from": "our own calculations"}], "energy_above_that_mixture_meV_per_atom": 25}, "notes_on_the_results": {"notes": ["The relaxed crystal is itself among the listed phases, one from Alexandria."]}, "run_times": {"relaxation_and_ground_state": ["The learned potential PET-OMat, first guess at the structure, which DFT may not use (12 atoms): 8 s on 4 vCPUs (AMD EPYC).", "r²SCAN single point, 11 runs (spin-polarised): from 16 s (12 atoms, 72 k-points) to 4.7 min (24 atoms, 507 k-points) on 4 vCPUs, summing to 12 min.", "r²SCAN single point, 7 runs (spin-polarised): from 10 s (12 atoms, 675 k-points) to 55 s (48 atoms, 128 k-points, light settings) on 16 vCPUs, summing to 3.1 min.", "r²SCAN relaxation, 2 runs (spin-polarised): 32 s (12 atoms, 288 k-points, 6 steps) and 95 s (24 atoms, 128 k-points, 5 steps) on 4 vCPUs (Intel Xeon).", "r²SCAN relaxation (24 atoms, 150 k-points, spin-polarised, 6 steps): 52 s on 16 vCPUs (AMD EPYC).", "r²SCAN single point with band energies (12 atoms, 675 k-points, bands at 157 k-points, spin-polarised): 62 s on 4 vCPUs (Intel Xeon 6975P-C).", "Together these used 2.1 vCPU-hours."]}}